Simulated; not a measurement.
{"formula": "BaSnBi", "space_group": "Cmcm", "property": "optical response and colour of a metal", "method": {"name": "r²SCAN+rVV10", "program": "dft", "known_error": "In our tests on 21 metals, its reflectance near 633 nm missed the measured one by 4 percentage points in the median, but by 19 to 28 in copper, TiN and AuAl₂, and in an earlier test by 38 in VN."}, "notes": ["The spectrum is that of independent particles, without local fields or spin–orbit coupling. The free electrons' damping isn't calculated, but taken as 0.1 eV. The transitions between bands are smeared by 0.1 eV, and their lifetimes, which would smooth peaks and dips, are left out.", "The lowest plasmon is taken as the first energy at which ε₁ rises through zero with an ε₂ under 2, or under 5 if that zero is sharp. The strongest peak of energy loss can lie far higher. Over 8 eV ε₁ often grazes zero, so the plasmon can be many eV wide, and another zero could have counted. Its energy hasn't been tested against measurement."], "values": {"unscreened_plasma_energy_of_free_electrons_eV": 3.41, "least_unscreened_plasma_energy_over_polarisations_eV": 1.74, "polarisation_of_plasmon_and_onset": "along c", "lowest_plasmon_eV": 10.92, "interband_onset_eV": null, "reflectance_percent": {"450 nm": 56, "550 nm": 57, "633 nm": 56, "650 nm": 56}, "permittivity_at_633_nm": {"ε1": -0.6, "ε2": 17}, "interband_ε2": {"0.5 eV": 47, "0.75 eV": 40, "1 eV": 29, "1.25 eV": 21, "1.5 eV": 25, "2 eV": 17, "3 eV": 13, "5 eV": 5.0}, "plasmonic_quality_−ε1/ε2_at_633_nm": 0.04, "colour_CIELAB": {"L*": 80, "a*": -1, "b*": 0, "C*": 1}, "sunlight_absorbed_by_an_opaque_piece_percent": 43, "daylight_through_a_10_nm_film_percent": 22, "width_of_hyperbolic_range_eV": 0.0, "absorption_of_a_small_sphere_in_water_um2_per_um3": {"400 to 700 nm": 14, "700 to 1350 nm": 3.8}, "mean_interband_ε2_from_800_to_2500_nm": 32}, "structure": {"cell": {"a": 4.859, "b": 12.539, "c": 6.942}, "sites": [["Ba", "4c", 0, 0.3215, 0.25], ["Sn", "4a", 0, 0, 0], ["Bi", "4c", 0, 0.6108, 0.25]], "relaxed_in": "r²SCAN+rVV10", "starting_structure": "a calculated one from the Alexandria database"}, "ground_state": {"method": "r²SCAN+rVV10", "program": "dft", "energy_above_hull_meV_per_atom": 57, "magnetic_order": "none"}, "notes_on_the_results": {"notes": ["A reflectance is a flat surface's at normal incidence, and the colour is that of its mirror reflection in daylight. They and ε are means over polarisations. The film is free-standing, and the sunlight is AM1.5G. The sphere is far smaller than the wavelength, and a value for a range is a mean over photon energy.", "The crystal is so anisotropic that the film is calculated from the whole tensor of ε, and not from its mean. The film's value is the daylight that passes through flat grains which are much wider than the wavelength, averaged over all their orientations, for unpolarised light that falls face on. A single crystal 10 nm thick would pass 18 to 26%, depending on its orientation. A film whose grains are far smaller than its thickness would pass 23%, by Bruggeman's effective medium. We haven't tested either model of the grains against a measured film, and grains of a size between them can give a value outside both.", "The free electrons' plasma energy is 3.41 eV (3.1 along a, 1.7 along b and 4.7 along c). The plasmon is given for light polarised along c, where the crystal conducts best. With the transitions between bands, the lowest plasmon lies at 10.92 eV, where that polarisation's ε₁ rises through zero and ε₂, with the free electrons' part, is 0.51.", "For light polarised along c, the ε₂ of the transitions between bands is already over 1 at 0.3 eV, the lowest energy that is looked at, so no onset is given. A clear window, in which it stays under 1 just above the plasmon, is looked for only where the plasmon lies under 5 eV.", "At 633 nm, by axis, ε is −6.7 + 22i along a, 16 + 9.6i along b and −11 + 20i along c. Depending on the polarisation, it reflects 61% along a, 40% along b and 66% along c, a contrast of 26 points.", "The absorption of a small sphere of it in water has no strong, clear peak between 0.5 and 5 eV, but rises to 112 μm² per μm³ by 5 eV. The sphere's plasmon needs ε₁ near −3.5 and a small ε₂.", "From 0.33 eV to 3.49 eV, ε₁ is negative for one polarisation and positive for another. But to count as hyperbolic it has to be larger in size than ε₂ in both, and no such range is 0.05 eV wide. Within that stretch it comes nearest at 0.55 eV, where ε is 16 + 105i along a, 7.4 + 10i along b and −36 + 49i along c."]}, "run_times": {"this_property": ["r²SCAN+rVV10 single point with independent-particle optics (6 atoms, 300 k-points, 107 bands, k·p interpolation between the k-points): 1.9 min on 4 vCPUs (AMD EPYC)."]}}